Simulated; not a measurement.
{"property": "capture of carriers at a defect's level", "host": "silicon", "formula": "Si", "space_group": "Fd-3m", "defect": "Al on a site of Si next to Se on a site of Si", "symbol": "Al_Si–Se_Si", "level": "(+1/0)", "series": ["Capture at the levels of Al_Si–Se_Si in silicon", "Capture at the (+1/0) level of Al_Si in silicon, alone and with a neighbouring defect", "Capture at the (+1/0) level of Se_Si in silicon, alone and with a neighbouring defect"], "method": "Every value is calculated by DFT, and not measured, in our plane-wave PAW DFT code. Each is under its method's name: the screened hybrid HSE06; DD-r²SCAN, which is r²SCAN with a share of 1/ε∞ = 0.089 of unscreened exact exchange; the middle-range hybrid HISS; or plain r²SCAN, whose gap is too narrow. The cell has 216 sites, on r²SCAN's lattice, with a shifted 2×2×2 k-mesh and smooth cutoffs centred on 300 eV (HSE06 and HISS) and 450 eV (DD-r²SCAN and r²SCAN). Each charge's start came from a search of many sites, shapes and spins in r²SCAN and HSE06, on an earlier build. HSE06 relaxed those starts. To find two states that a downhill path joins, one charge's structure is then given the other charge and relaxed. Each method relaxed both states at those spins, and followed each along the line through the minima, with closed shells kept unpolarised. Lower electronic states were searched for at both minima's structures, and not at the other points. The points take a looser SCF tolerance than the default, which moved a test's energy by under 0.2 meV. Where the carrier leaves its orbital on the defect, the difference of the two curves is extended as a straight line. Levels have Kumagai and Oba's correction (Phys. Rev. B 89, 195205), and count from that method's own band edges. Cross-sections follow Alkauskas, Yan and Van de Walle (Phys. Rev. B 90, 075202), on each method's anharmonic curves. All take HSE06's electron–phonon coupling with the bands within 26 meV of the edge, uncorrected for the cell's charge, and a point charge's Sommerfeld factor at HSE06's harmonic mean mass. That analysis is by our own code. There is no spin–orbit coupling, dispersion term, vibrational entropy or narrowing of the gap by vibrations.", "lab_check": {"result": "This kind missed most of the marks that were set before it was compared with measurements. Only its levels passed. The figures are HSE06's, mostly for Si, Ge and GaN, and no gate oxide or silicon nitride was checked.", "levels": "Passed in HSE06 and DD-r²SCAN, and missed in the other two. 55 of 57 were found, and missed by 0.13 eV on average (10% of the gap), and by up to 0.67. DD-r²SCAN's missed by 0.13, HISS's by 0.18 and r²SCAN's by 0.28. Differences within a host missed by 0.14 eV, which is 90% of their mean size, though those over 0.2 eV had the right sign in 93% of pairs. The only three in oxides (Ga₂O₃ and ZnO) were all about 0.4 eV too shallow (34 to 71% of their depth). HSE06's gaps of GaN and AlN are 8% too narrow, and the other hybrids' 5 to 16% too wide. Oxides' gaps may be further off.", "relaxation_energies": "Missed. 20 were too large by 0.17 eV on average (53% of the measured mean), as an offset and not a factor, and the other hybrids' were larger still. In GaN about 0.07 eV of that comes from how the measured ones are defined. Changes within a host were good to 28%, and those over 0.1 eV had the right sign in 96% of pairs. Ten phonon energies were 37% too low, largely as they leave out the ions beyond the cell.", "light": "Missed. All 16 energies were too low, by 0.45 eV on average (17%; DD-r²SCAN's missed by 12% and HISS's by 11%) and by up to 1.3 in ZnO, though changes over 0.2 eV within a host all had the right sign. Ten widths in GaN were within 11% on average, but their order was unreliable.", "cross_sections": "Missed badly. 30 of 44 got a value. The 16 that release under three times their relaxation energy were off by a median factor of 10, and by up to 10⁵. The other 14 were off by a median factor of about 6,000, and by up to 10¹⁰ or more, nearly all too low, as were all 7 at attractive centres.", "barriers": "Missed. The cross-sections' own had a value for only 11, which missed by 0.02 eV on average, or as much as their size. Of the 16 classical barriers on the curves, 8 were under 0.1 eV, and the rest were 0.12 to 2.3 eV. So a high barrier or a small cross-section here doesn't show that the real capture is slow."}, "known_error": "A random sample, of 69 levels of 25 defects, was repeated in HSE06 in a cell about twice as large, at one k-point. In gaps over 2 eV the levels moved by 0.3% of the gap on average, the relaxation energies by 1.5% of their mean and the barriers by 5% of theirs. In narrower gaps those were 1.3%, 7% and 27%, the last mostly in a few cases. Cross-sections typically moved under twofold, but at worst by over 10⁵ (in Ge). By the later, fuller set of those repeats, about one in nine distances between the minima, and one in seven Huang–Rhys factors, moved by 10% or more. Searching 26 crossings in all coordinates changed their barriers by about 20% of their mean, and lowered 5 by over 0.1 eV. In a small cell, VASP's HSE06 repeated 172 sums of the two relaxation energies to 0.3% of their mean in the wider gaps, and to 0.5% in the narrower. In one more it ended in another electronic state, and was 55% higher. A barrier that rests on an extended curve is rough. Searching 61 defects again, with three times the random moves, found a lower state at 7 of their 183 stable charges (4%).", "definitions": "Q is the mass-weighted distance along the straight line from the higher charge's minimum (x = 0) to the lower's (x = 1). A charge's relaxation energy is its energy at the other's structure above its own minimum. Its phonon energy is from the cell's curvature along Q about that minimum, and its Huang–Rhys factor counts the phonons in its relaxation. A barrier on the curves is the least classical energy at which the two states meet, with the carrier at its band's edge. Tunnelling or a crossing off the line can make a real activation energy far lower, and a repulsive centre's field adds to it. Marcus's is (released − λ)²/4λ, for the mean relaxation energy λ, where the two are within twofold. A capture is inverted if it releases more than the final charge's relaxation energy. Light's energies are vertical ones, between the level and that band's edge. They're given where they lie in the gap and both charges keep the carrier on the defect, and don't show that it glows. A width is at half height, for a Gaussian. It takes one vibration along the line for all those in the cell, and so is narrower than they would give wherever soft and stiff ones both take part. A cross-section is for direct capture by many phonons alone, into one final structure, and is the coefficient over √(3kT/m), with the density-of-states mass. It leaves out capture through excited or hydrogen-like states, other vibrations, Auger capture and light, so a real one can be far larger. The carrier is taken to be in its band, though many oxides trap holes by themselves. A host's atom between the sites, with an empty site beside it, has sometimes just swung aside by about 1 Å, with its bonds whole. A small v is a vacancy.", "band_gap_eV": {"HSE06": 1.14, "DD-r²SCAN": 1.15, "HISS": 1.42, "r²SCAN": 0.77}, "level_above_valence_band_eV": {"HSE06": 0.93, "DD-r²SCAN": 0.86, "HISS": 1.21, "r²SCAN": 0.59}, "distance_between_the_minima_u½Å": {"HSE06": 0.9, "DD-r²SCAN": 0.95, "HISS": 0.87, "r²SCAN": 0.83}, "longest_move_of_an_atom_Å": {"HSE06": 0.08, "DD-r²SCAN": 0.08, "HISS": 0.07, "r²SCAN": 0.07}, "states": [{"charge": 1, "net_spin_μB": 0, "structure_in_HSE06": "One Se lies on a 4-fold site of Si, with 3 Si at 2.47 Å and 1 Al at 2.58 Å. One Al lies on a 4-fold site of Si, with 3 Si at 2.41 Å and 1 Se at 2.58 Å. Those two atoms are 2.58 Å apart.", "relaxation_energy_eV": {"HSE06": 0.05, "DD-r²SCAN": 0.05, "HISS": 0.05, "r²SCAN": 0.04}, "phonon_energy_meV": {"HSE06": 22, "DD-r²SCAN": 22, "HISS": 24, "r²SCAN": 23}, "Huang_Rhys_factor": {"HSE06": 2.2, "DD-r²SCAN": 2.4, "HISS": 2.2, "r²SCAN": 1.8}}, {"charge": 0, "net_spin_μB": 1, "structure_in_HSE06": "One Se lies on a 4-fold site of Si, with 3 Si at 2.50 Å and 1 Al at 2.55 Å. One Al lies on a 4-fold site of Si, with 3 Si at 2.41 Å and 1 Se at 2.55 Å. Those two atoms are 2.55 Å apart.", "relaxation_energy_eV": {"HSE06": 0.04, "DD-r²SCAN": 0.05, "HISS": 0.05, "r²SCAN": 0.04}, "phonon_energy_meV": {"HSE06": 21, "DD-r²SCAN": 21, "HISS": 22, "r²SCAN": 21}, "Huang_Rhys_factor": {"HSE06": 2.0, "DD-r²SCAN": 2.2, "HISS": 2.0, "r²SCAN": 1.7}}], "electron_capture": {"reaction": "Al_Si–Se_Si(+1) + e⁻ → Al_Si–Se_Si(0)", "centre": "attractive", "energy_released_eV": {"HSE06": 0.21, "DD-r²SCAN": 0.29, "HISS": 0.21, "r²SCAN": 0.18}, "barrier_rests_on_an_extended_curve_in": "HSE06, DD-r²SCAN, HISS and r²SCAN", "barrier_on_the_curves_eV": {"HSE06": "0.2 to 0.3, by where the extension begins", "DD-r²SCAN": "0.4 to 0.7, by where the extension begins", "HISS": "0.2 to 0.3, by where the extension begins", "r²SCAN": "0.2 to 0.3, by where the extension begins"}, "Marcus's_barrier_eV": {"HSE06": 0.15, "DD-r²SCAN": 0.29, "HISS": 0.14, "r²SCAN": 0.13}, "emitted_light_eV": {"HSE06": 0.17, "DD-r²SCAN": 0.24, "HISS": 0.17, "r²SCAN": 0.15}, "its_width_at_0_K_eV": {"HSE06": 0.07, "DD-r²SCAN": 0.07, "HISS": 0.07, "r²SCAN": 0.06}, "absorbed_light_that_frees_the_carrier_eV": {"HSE06": 0.26, "DD-r²SCAN": 0.35, "HISS": 0.26, "r²SCAN": 0.22}, "no_cross_section": "The curves give none."}, "hole_capture": {"reaction": "Al_Si–Se_Si(0) + h⁺ → Al_Si–Se_Si(+1)", "centre": "neutral", "energy_released_eV": {"HSE06": 0.93, "DD-r²SCAN": 0.86, "HISS": 1.21, "r²SCAN": 0.59}, "barrier_on_the_curves_eV": {"HSE06": "over 2.5", "DD-r²SCAN": "over 2.5", "HISS": "over 2.5", "r²SCAN": 1.6}, "Marcus's_barrier_eV": {"HSE06": "over 2.5", "DD-r²SCAN": "over 2.5", "HISS": "over 2.5", "r²SCAN": 1.95}, "emitted_light_eV": {"HSE06": 0.88, "DD-r²SCAN": 0.8, "HISS": 1.15, "r²SCAN": 0.55}, "its_width_at_0_K_eV": {"HSE06": 0.08, "DD-r²SCAN": 0.08, "HISS": 0.08, "r²SCAN": 0.07}, "absorbed_light_that_frees_the_carrier_eV": {"HSE06": 0.97, "DD-r²SCAN": 0.9, "HISS": 1.25, "r²SCAN": 0.63}, "doubts_on_the_cross_section": "In HSE06 the capture releases over three times its relaxation energy, where one vibration gives far too little, and other routes usually take over.", "direct_multiphonon_cross_section_at_300_K_cm²": {"HSE06": "under 1e-24", "DD-r²SCAN": "under 1e-24", "HISS": "under 1e-24", "r²SCAN": "under 1e-24"}, "in_HSE06": {"coupling_eV_per_u½Å": 0.0011, "coupling_taken_at": "Al_Si–Se_Si(+1)", "Sommerfeld_factor_at_300_K": 1.0}}, "agreement_between_methods": {"the_level_lies": {"in the gap's upper half": "HSE06, DD-r²SCAN, HISS and r²SCAN"}, "the_electron's_capture_is": {"inverted": "HSE06, DD-r²SCAN, HISS and r²SCAN"}, "the_hole's_capture_is": {"inverted": "HSE06, DD-r²SCAN, HISS and r²SCAN"}, "range_of_λ_among_the_hybrids_as_percent_of_its_mean": 11}, "atoms_in_HSE06": {"orbital_that_takes_the_carrier": "By Löwdin's projections at x = 0.5 and one k-point, which can make like atoms differ, it has 13% on Si4 (mostly p), 13% on Si6 (mostly p), 10% on Si5 (mostly p) and 9% on Se1 (mostly s), and 19% on the half of the atoms that is furthest from the defect.", "bonds_and_near_distances_that_change_most_Å_from_+1_to_0": ["Si4–Se1 2.469 → 2.501", "Si5–Se1 2.469 → 2.500", "Si6–Se1 2.470 → 2.500", "Se1–Al1 2.578 → 2.551", "Si7–Si4 2.361 → 2.340", "Si8–Si4 2.361 → 2.340"], "columns": "atom | place at x = 0, in Å from the defect's middle | move to x = 1, in Å | moments at x = 0 and 1, in μB", "nearest_atoms": ["Se1 | 0.74 0.74 -0.74 | 0.03 0.03 -0.03 | 0.00 0.06", "Al1 | -0.74 -0.74 0.74 | 0.04 0.04 -0.04 | 0.00 0.02", "Si1 | -2.07 -2.07 -0.76 | 0.01 0.01 0.00 | 0.00 0.01", "Si2 | 0.76 -2.07 2.07 | 0.00 0.01 -0.01 | 0.00 0.01", "Si3 | -2.07 0.76 2.07 | 0.01 -0.01 -0.01 | 0.00 0.01", "Si4 | 2.14 2.14 0.74 | 0.02 0.02 0.05 | 0.00 0.10", "Si5 | -0.74 2.14 -2.14 | -0.04 0.01 -0.02 | 0.00 0.10", "Si6 | 2.14 -0.74 -2.14 | 0.01 -0.04 -0.01 | 0.00 0.10", "Si7 | 3.43 0.66 2.05 | 0.01 0.01 0.01 | 0.00 0.02", "Si8 | 0.66 3.43 2.05 | 0.01 0.01 0.01 | 0.00 0.02"]}, "curves_in_HSE06": {"columns": "x | Q in u½Å | the cell's energy in eV above its own minimum, of Al_Si–Se_Si(+1) | of Al_Si–Se_Si(0). Brackets mark a point that the curve leaves out, as one charge's electrons are changing their state there or before it, and a dash one that wasn't obtained.", "points": ["-7.30 | -6.59 | 2.592 | –", "-5.34 | -4.82 | 1.397 | (1.641)", "-3.50 | -3.16 | 0.601 | (0.825)", "-1.70 | -1.53 | 0.141 | 0.300", "0.00 | 0.00 | 0.000 | 0.042", "0.25 | 0.23 | 0.003 | 0.024", "0.50 | 0.45 | 0.012 | 0.011", "0.75 | 0.68 | 0.027 | 0.003", "1.00 | 0.90 | 0.048 | 0.000", "2.80 | 2.53 | 0.374 | 0.144", "4.67 | 4.21 | 1.027 | 0.606", "6.55 | 5.91 | 1.996 | 1.401", "8.53 | 7.70 | 3.346 | 2.597"]}, "host_crystal": {"primitive_cell_Å": ["0.0000 2.7221 -2.7221", "-2.7221 -2.7221 0.0000", "0.0000 2.7221 2.7221"], "supercell_matrix": [[-3, -6, -3], [-3, 0, 3], [-3, 0, -3]], "nearest_image_Å": 16.3, "means_over_directions_in_HSE06": {"optical_permittivity": 11.22, "static_permittivity": 11.2}, "masses_of_one_band_and_valley_in_HSE06": {"electron": {"density_of_states": 0.32, "harmonic_mean": 0.26}, "hole": {"density_of_states": 0.57, "harmonic_mean": 0.22}}}, "run_times": ["HSE06 relaxation and search for lower electronic states in our DFT code, 3 runs (216 atoms): 27 to 35 s each on one H100.", "HSE06 in our DFT code: both charges' relaxations, the points of both curves, and the searches for lower electronic states (216 atoms): 279 s on one H100.", "HSE06 relaxation of the perfect supercell, and band edges in the primitive cell, in our DFT code (216 atoms): 23 s on one H200.", "HSE06 electron–phonon couplings with the band edges in our DFT code (216 atoms): 242 s on one H100.", "DD-r²SCAN in our DFT code: both charges' relaxations, the points of both curves, and the searches for lower electronic states (216 atoms): 681 s on one H100.", "DD-r²SCAN relaxation of the perfect supercell, and band edges in the primitive cell, in our DFT code (216 atoms): 22 s on one H200.", "HISS in our DFT code: both charges' relaxations, the points of both curves, and the searches for lower electronic states (216 atoms): 303 s on one H100.", "HISS relaxation of the perfect supercell, and band edges in the primitive cell, in our DFT code (216 atoms): 29 s on one H100.", "r²SCAN in our DFT code: both charges' relaxations, the points of both curves, and the searches for lower electronic states (216 atoms): 3,927 s on 32 vCPUs (AMD EPYC 9755).", "r²SCAN relaxation of the perfect supercell, and band edges in the primitive cell, in our DFT code (216 atoms): 46 s on 32 vCPUs (AMD EPYC)."]}